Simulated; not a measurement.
{"formula": "BaGa(BO3)F2", "space_group": "P6_3/m", "property": "point defect", "of": {"defect": "Cl on O's site"}, "method": {"name": "DD-RSH-CAM supercell at one k-point, with the atoms held where r²SCAN left them after a search in PBEsol, and corrected for its size", "program": "VASP 6.6.1, with our DFT code for the band gap and the permittivities, and pydefect 0.10.1 for the correction", "known_error": "Seventeen donors' levels were 0.19 eV from measured ones on average, but the six deeper than 0.1 eV were 0.4 off and the worst 1.7."}, "notes": ["Charges from +1 to −1 were calculated, in a supercell of 64 atoms whose images lie 9.6 Å apart. There, at one mean-value k-point, away from Γ, VASP relaxed nine defect structures with PBEsol, and then, with r²SCAN, the best at each charge that the defect held. A relaxation stops, often at its first step in the second functional, once it is predicted to gain under 4 meV more in the first or 8 meV in the second, and that gain is counted. One that runs out of steps may have up to 50 meV left. The size correction (after Kumagai and Oba) uses a static permittivity of 9.4 to 10.1 by axis.", "Only the nearest neighbours are listed, so longer bonds may be left out.", "In our tests on nine oxides of Zn, Cd or main-group metals, DD-RSH-CAM's gap was always wider than the measured one, by 0.7 eV on average. So this gap may be too wide, and levels may lie nearer one edge or both than is given.", "The remaining notes are on the crystal's structure and ground state.", "The gap in r²SCAN is typically 20 to 30% too narrow, by our tests."], "caution": "Some of these results are doubtful; see the notes after them.", "values": {"host_band_gap_eV": 9.69, "stable_charges": [1, -1], "transition_levels": [{"charges": "+1/-1", "above_valence_band_eV": 7.61, "below_conduction_band_eV": 2.08}]}, "structure": {"cell": {"a": 4.894, "c": 9.579}, "sites": [["Ba", "2b", 0, 0, 0], ["Ga", "2c", "1/3", "2/3", 0.25], ["B", "2d", "2/3", "1/3", 0.25], ["O", "6h", 0.3753, 0.0652, 0.25], ["F", "4f", "1/3", "2/3", 0.0457]], "relaxed_in": "r²SCAN", "starting_structure": "a measured one from the Crystallography Open Database"}, "ground_state": {"method": "r²SCAN", "program": "our DFT code", "energy_above_hull_meV_per_atom": 0, "magnetic_order": "none"}, "notes_on_the_results": {"notes": ["VASP then ran DD-RSH-CAM on three of the defect's structures and on the perfect cell, with the atoms held. Those are the states that were stable in r²SCAN or might become so, and the hybrid hasn't tested any other charge. The valence-band top is the perfect cell's highest level, moved by r²SCAN's step from its k-point to the true top, and the gap of 9.7 eV is DD-RSH-CAM's by our DFT code. DD-RSH-CAM's share of exact exchange falls from 100% at short range to 35% at long range, which is the inverse of the crystal's electronic permittivity, and is half way between at 0.3 Å.", "As the Fermi level rises through the gap, the defect's charge goes from +1 to −1. (+1/−1) lies 7.61 eV above the valence-band top and 2.08 eV below the conduction-band bottom. It takes more than one electron at once (negative U), and there the charge 0 lies 0.60 eV higher.", "Counting from the valence-band top, the study from r²SCAN's energies, in HSE06's gap of 7.2 eV, has (+1/−1) at 5.74 eV. That puts (+1/−1) 1.47 eV below HSE06's conduction-band bottom.", "At a charge of +1, it has 1 B at 1.84 Å and 1 Ga at 2.32 Å, where O had 1 B at 1.37 Å and 1 Ga at 1.86 Å. At a charge of −1, it has 1 B at 1.81 Å and 1 Ga at 2.52 Å, where O had 1 B at 1.37 Å and 1 Ga at 1.86 Å, and one F atom has moved 1.1 Å away from the defect's site.", "At a charge of −1, DD-RSH-CAM leaves a force of 1.3 eV/Å, net of any in the perfect cell, on an atom, so that state might gain up to some tenths of an eV by relaxing."]}, "run_times": {"this_property": ["Our DFT code, r²SCAN DFPT permittivity and Born charges with their ground state (16 atoms, 75 k-points, further k-points of its own for the field's response): 8 s on 16 vCPUs (AMD EPYC).", "Our DFT code, RPA@r²SCAN dielectric matrix at one q-point with its ground state (16 atoms, 4 k-points, 829 empty bands, 150 eV screening cutoff): 12 s on 16 vCPUs (AMD EPYC).", "Our DFT code, DD-RSH-CAM single point (16 atoms, 32 k-points): 23 s on 16 vCPUs (AMD EPYC).", "Our DFT code, DD-RSH-CAM's screened stand-in single point with band energies (16 atoms, 32 k-points, bands at 1 k-point): 32 s on 16 vCPUs (AMD EPYC).", "Our DFT code, r²SCAN single point (16 atoms, 75 k-points): 12 s on 4 vCPUs (AMD EPYC).", "Our DFT code, HSE06 single point with band energies (16 atoms, 32 k-points, bands at 1 k-point): 29 s on 16 vCPUs (AMD EPYC).", "Our DFT code, r²SCAN single point with band energies (16 atoms, 108 k-points, bands at 4 k-points): 19 s on 4 vCPUs (Intel Xeon).", "Our DFT code, r²SCAN DFPT Γ-point phonons, permittivity and Born charges with their ground state (16 atoms, 75 k-points, further k-points of its own for the field's response): 20 s on 16 vCPUs (AMD EPYC).", "pydefect, finite-size charge corrections, 10 runs: 2 to 4 s each on 4 vCPUs, summing to 26 s.", "Its runs, timed or not, include those on the perfect crystal, and the semilocal search for the defect's structures."]}}